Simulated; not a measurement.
{"formula": "Zn2MoO4(TeO3)", "space_group": "P2_1", "property": "point defect", "of": {"defect": "Mo on Te's site"}, "method": {"name": "r²SCAN supercell at one k-point, searched from several starting structures in PBEsol, relaxed in VASP, given its energies by single points in our DFT code, corrected for its size, and set against HSE06's band edges", "program": "VASP 6.6.1 for the supercells' structures, with our DFT code for their energies, our DFT code for the band edges and the permittivity, and pydefect 0.10.1 for the correction", "known_error": "This sort of defect wasn't checked systematically, but donors' levels deeper than 0.1 eV were 0.4 eV from measured ones on average, and anion vacancies' 0.6 eV; formation energies were 0.5 eV off for Schottky and Frenkel pairs, nearly all in halides, and a like calculation of neutral oxygen vacancies was 0.8 eV off. All those tests but the oxygen vacancies' had VASP's energies for the supercells, and not our DFT code's. The cells weren't relaxed again in our DFT code, which would usually change the energies only slightly. A capture's relaxation and emission peak are more sensitive to that."}, "notes": ["Charges from +2 to −4 were calculated, in a supercell of 66 atoms whose images lie 9.6 Å apart. There, at one mean-value k-point, away from Γ, VASP relaxed 28 defect structures with PBEsol, and then, with r²SCAN, the best at each charge that the defect held. A relaxation stops, often at its first step in the second functional, once it is predicted to gain under 4 meV more in the first or 8 meV in the second, and that gain is counted. One that runs out of steps may have up to 50 meV left. The size correction (after Kumagai and Oba) uses a static permittivity of 9.0 to 11.9 by axis.", "The remaining notes are on the crystal's structure and ground state.", "In a wide-gap oxide of Ti, V, Nb, Ta, Mo or W, the gap in r²SCAN is typically 0 to 15% below the measured edge of absorption, by our tests."], "caution": "Some of these results are doubtful; see the notes after them.", "values": {"host_band_gap_eV": 4.8, "stable_charges": [2, 1, 0, -1], "transition_levels": [{"charges": "+2/+1", "above_valence_band_eV": 2.61, "below_conduction_band_eV": 2.19}, {"charges": "+1/0", "above_valence_band_eV": 3.41, "below_conduction_band_eV": 1.39}, {"charges": "0/-1", "above_valence_band_eV": 4.22, "below_conduction_band_eV": 0.58}], "formation_energy_with_fermi_level_at_valence_band_top_eV": {"+2": -3.08, "+1": -0.47, "0": 2.94, "-1": 7.17, "-2": 12.21, "-3": 17.08, "-4": null}, "formation_energy_with_fermi_level_in_mid_gap_eV": 1.72, "growth_for_these_energies": {"favours_the_defect": "most", "chemical_potentials_from_elements_at_0_K_eV": {"Mo": -3.44, "Te": 0.0}, "in_equilibrium_with": ["elemental Te", "solid ZnO from the Materials Project", "solid ZnMoO₄ from the Materials Project"]}, "opposite_growth": {"chemical_potentials_from_elements_at_0_K_eV": {"Mo": -5.21, "Te": -1.05}, "in_equilibrium_with": ["O₂ gas at 1000 K and 1 bar", "solid Zn₂Te₃O₈ from the Materials Project", "solid Zn₃TeO₆ from the Materials Project"], "adds_to_formation_energy_eV": 0.72}, "unpaired_electrons": {"+2": 0, "+1": 1, "0": 2, "-1": null}, "capture_of_a_carrier": {"charge_before": 1, "captures": "hole", "zero_phonon_line_eV": 2.61, "relaxation_energy_eV": 1.03, "mean_phonon_energy_meV": 69, "huang_rhys_factor": null, "classical_barrier_to_nonradiative_capture_eV": 0.61, "emission_peak_if_radiative_eV": 1.58, "emission_width_at_300_K_eV": 0.67}}, "structure": {"cell": {"a": 5.163, "b": 8.43, "c": 7.267, "beta": 99.53}, "sites": [["Zn", "2a", 0.0233, 0, 0.2616], ["Zn", "2a", 0.4476, 0.176, 0.9859], ["Mo", "2a", 0.4227, 0.67, 0.4832], ["Te", "2a", 0.0141, 0.8886, 0.8574], ["O", "2a", 0.1882, 0.346, 0.954], ["O", "2a", 0.2057, 0.6972, 0.8689], ["O", "2a", 0.2212, 0.5204, 0.5522], ["O", "2a", 0.2454, 0.8484, 0.4473], ["O", "2a", 0.2522, 0.9891, 0.0487], ["O", "2a", 0.2872, 0.1935, 0.3453], ["O", "2a", 0.4966, 0.1096, 0.7337]], "relaxed_in": "r²SCAN", "starting_structure": "a measured one from the Crystallography Open Database"}, "ground_state": {"method": "r²SCAN", "program": "our DFT code", "energy_above_hull_meV_per_atom": 0, "magnetic_order": "none"}, "notes_on_the_results": {"notes": ["Aligned by the mean electrostatic potential, HSE06's valence-band top lies 0.64 eV below r²SCAN's, and its conduction-band bottom 0.35 eV above r²SCAN's, whose gap is 3.81 eV with the supercell's settings. These values leave out spin–orbit coupling, which hardly changes the ground state's gap. Unless it is said below, a deep level stays put while those edges move, so its depth changes by that edge's shift.", "The formation energies and levels are from single points in our DFT code with r²SCAN, at the same k-point, on the structures that VASP relaxed: the perfect cell's and the defect's at charges of +2, +1, 0, −1, −2, −3 and −4. The elements' energies are our DFT code's too, as the chemical potentials are. The structures, the spins, the orbitals that decide which states count and the relaxation that follows a capture are VASP's. So are r²SCAN's own gap and band edges above, and the energy by which the perfect crystal traps a carrier, which therefore compares only roughly with the energies here.", "At a charge of +2, it has 4 O at 1.73 to 1.97 Å, where Te had 3 O at 1.89 Å, and lies 0.3 Å off the site, and 2 O atoms have moved 0.9 to 1.1 Å off their sites. At a charge of +1, with one unpaired electron and 82% of the atoms' spin on one Mo, it has 4 O at 1.80 to 1.99 Å, where Te had 3 O at 1.89 Å, and one O atom has moved 1.3 Å towards the defect's site. At a charge of 0, with two unpaired electrons and 82% of the atoms' spin on one Mo, it has 5 O at 1.88 to 2.22 Å, where Te had 3 O at 1.89 Å, and lies 0.3 Å off the site, and one O atom has moved 1.2 Å towards the defect's site. At a charge of −1, with one unpaired electron and 63% of the atoms' spin on one Mo, it has 5 O at 1.89 to 2.22 Å, where Te had 3 O at 1.89 Å, and lies 0.3 Å off the site, and one O atom has moved 1.3 Å towards the defect's site.", "At a charge of +1 the defect can capture a hole from the valence-band top, which frees 2.61 eV. The atoms then move, by 5.5 amu^½ Å in mass-weighted distance, and give 1.03 eV to phonons, so the emission peaks at 1.58 eV. Of that relaxation, 0.32 eV is the correction for the cell's size, mostly for the ions' polarisation beyond it. The motion and its forces are only those within the cell. By the forces that set off that motion, the phonons' mean energy is 69 meV, and so the Huang–Rhys factor is 15. That makes the band 0.63 eV wide at half its height in the cold, and 0.67 eV at 300 K. The two states' parabolas cross 0.61 eV up, which is the classical barrier to capture without light. Any error in HSE06's gap passes into these energies. Stiff modes rule the phonons' mean energy, and far softer ones the atoms' motion, so that Huang–Rhys factor can't be trusted. This isn't the light of a transition within Mo's own d or f shells, which wasn't calculated. The hole is taken from its band's edge, though by this method it first traps itself in this crystal, by 0.62 eV, which would lower the zero-phonon line by as much. In our tests in GaN, this method's emission peaks were 0.15 to 0.9 eV too low.", "Where Mo has a partly filled d or f shell, its levels are less sure, since r²SCAN misplaces such a shell. The spin isn't settled, since with three unpaired electrons the charge of −1 lies only about 0.01 eV higher than with one.", "O₂ is taken as no richer than at 1000 K and 1 bar, and all else is at 0 K. With the Fermi level less than 1.54 eV above the valence-band top its energy is below zero, so it would form until it had pushed the Fermi level back.", "The size correction reaches 2.7 eV, so the energy at a charge of −3 and −4 is less sure. By this method, the last electron at a charge of −1 is bound hardly more deeply, if at all, than one that traps itself in the perfect crystal, which gains 0.65 eV with its self-interaction avoided. So it may belong or pass to the host, and that charge may not be stable. Each charge's spin was chosen at a k-point that splits degenerate levels, and in PBEsol unless another came close there, so a higher one may be the true one. Only the nearest neighbours are listed, so longer bonds may be left out. In such a compound of Mo, HSE06's gap may be too wide as well as too narrow, and the levels' depths err with it. The edges' error also passes into the formation energies of charged states, and of those with a shallow or localised carrier.", "At one or more charges, the potentials at the distant atoms, on which the correction for the supercell's size is aligned, disagree among themselves. So that correction is unusually uncertain there, and the values that it's likeliest to spoil aren't given."]}, "run_times": {"this_property": ["Our DFT code, r²SCAN single point (22 atoms, 36 k-points): 15 s on 4 vCPUs (AMD EPYC).", "Our DFT code, HSE06 single point with band energies (22 atoms, 20 k-points, bands at 1 k-point): 78 s on 16 vCPUs (AMD EPYC).", "Our DFT code, r²SCAN single point with band energies (22 atoms, 72 k-points, bands at 4 k-points): 12 s on 16 vCPUs (AMD EPYC).", "Our DFT code, r²SCAN DFPT Γ-point phonons, permittivity and Born charges with their ground state (22 atoms, 36 k-points, further k-points of its own for the field's response): 92 s on 16 vCPUs (AMD EPYC).", "pydefect, finite-size charge corrections, 33 runs: 1 to 3 s each on 4 vCPUs, summing to 71 s.", "Our DFT code, r²SCAN single point, 8 runs (66 atoms, 1 k-point): from 52 s (charged cell) to 2.0 min (spin-polarised, charged cell) on 4 vCPUs (Intel Xeon), summing to 12 min.", "Its runs, timed or not, include those on the perfect crystal, and any on an element, but not those behind its hull of competing phases."]}}